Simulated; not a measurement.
{"formula": "C12H8N2O4Zn", "space_group": "Fdd2", "property": "one free layer's structure and bands, and the energy to peel it off the crystal", "method": {"name": "r²SCAN+rVV10, with HSE06 for the gap that is marked so", "program": "dft", "known_error": "In our tests its exfoliation energies lay within the wide scatter of measurements for three crystals and 35% under the one measurement for a fourth, the gaps of 11 monolayers were on average a fifth narrower than tunnelling spectra give on a substrate (which itself narrows them), and the ionisation energies of three dichalcogenides were within 0.15 eV of the usual values on a substrate, so that with the narrow gaps their affinities came out 0.4 to 0.6 eV too large, while wide-gap BN's ionisation energy was 1.5 eV too small. Those tests were all without HSE06."}, "notes": ["Energies are for each Å² that the layer has in the crystal.", "Here k is in the reciprocal vectors of the layer's cell.", "The layer's values leave out spin–orbit coupling.", "The shortest contact between the crystal's layers is H–O.", "The layer was relaxed with about 14 Å of vacuum between its images, keeping its symmetry, and wasn't tested for distortions or unstable vibrations.", "The space group and the ground state are the bulk crystal's, as are the sizes of the errors in the later notes, though their warnings about the method hold for the layer too.", "The remaining notes are on the crystal's structure and ground state.", "The gap in r²SCAN+rVV10 is typically 20 to 30% too narrow, by our tests."], "caution": "Some of these results are doubtful; see the notes after them.", "structure": {"free_layer": {"layer_group_in_its_standard_setting": "c211", "cell": {"a": 7.749, "b": 7.749, "gamma": 102.2}, "columns": ["element", "x", "y", "height_Å"], "atoms": [["N", 0.1042, 0.9291, -1.149], ["N", 0.9291, 0.1042, 1.149], ["H", 0.9267, 0.788, -4.115], ["H", 0.9809, 0.5004, -3.206], ["H", 0.0115, 0.0583, -2.696], ["H", 0.7796, 0.1925, -0.314], ["H", 0.1925, 0.7796, 0.314], ["H", 0.0583, 0.0115, 2.696], ["H", 0.5004, 0.9809, 3.206], ["H", 0.788, 0.9267, 4.115], ["Zn", 0.1603, 0.1603, 0.0], ["C", 0.9855, 0.7804, -3.142], ["C", 0.0153, 0.6223, -2.646], ["C", 0.0317, 0.9311, -2.364], ["C", 0.0912, 0.6199, -1.387], ["C", 0.1242, 0.4525, -0.804], ["C", 0.1336, 0.7768, -0.671], ["C", 0.7768, 0.1336, 0.671], ["C", 0.4525, 0.1242, 0.804], ["C", 0.6199, 0.0912, 1.387], ["C", 0.9311, 0.0317, 2.364], ["C", 0.6223, 0.0153, 2.646], ["C", 0.7804, 0.9855, 3.142], ["O", 0.0791, 0.3123, -1.497], ["O", 0.4523, 0.1916, -0.332], ["O", 0.1916, 0.4523, 0.332], ["O", 0.3123, 0.0791, 1.497]], "relaxed_in": "r²SCAN+rVV10"}, "bulk_crystal": {"cell": {"a": 12.636, "b": 19.522, "c": 8.938}, "sites": [["N", "16b", 0.0919, 0.0616, 0], ["H", "16b", -0.0005, 0.1475, 0.0349], ["H", "16b", 0.0269, 0.0759, 0.5079], ["H", "16b", 0.0545, 0.2319, 0.209], ["H", "16b", 0.1166, 0.2245, 0.8846], ["Zn", "8a", 0, 0, 0.1356], ["C", "16b", 0.0025, 0.3244, 0.1005], ["C", "16b", 0.0248, 0.3935, 0.0784], ["C", "16b", 0.071, 0.1286, 0.9816], ["C", "16b", 0.0708, 0.2856, 0.1877], ["C", "16b", 0.0938, 0.2088, 0.5366], ["C", "16b", 0.1135, 0.4209, 0.1479], ["O", "16b", 0.1058, 0.4263, 0.6858], ["O", "16b", 0.1211, 0.2667, 0.5819]], "relaxed_in": "r²SCAN+rVV10", "starting_structure": "a measured one from the Crystallography Open Database"}}, "values": {"exfoliation_energy_meV_per_Å2": null, "layer_band_gap_eV": null, "layer_spacing_in_the_crystal_Å": 4.88, "shortest_contact_between_layers_Å": 2.3}, "ground_state": {"method": "r²SCAN+rVV10", "program": "dft", "energy_above_hull_meV_per_atom": 208, "magnetic_order": "none"}, "notes_on_the_results": {"notes": ["The state of the free layer is in doubt, since its cell was still changing at our limit on its steps. So the relaxed layer's figures are unreliable, and none is given as a value. Its structure is given as its runs left it.", "The layer changes its shape when it's freed, with atoms moving by up to 0.7 Å.", "The crystal's layers may have a better stacking, from which peeling would take more, but the search for it didn't settle.", "The layer's gap comes out indirect, with its valence top at Γ and its conduction bottom at k = (0.5, −0.5), but by under 0.1 eV, too little for the method to settle.", "In HSE06, by the DFT code, at the same positions and without spin–orbit coupling, the layer's gap is 4.72 eV, direct or nearly so. The crystal's gap in HSE06 is 4.73 eV."]}, "run_times": {"this_property": ["r²SCAN+rVV10 single point, 10 runs: from 7 s (27 atoms, 9 k-points, cell with vacuum) to 18 s (54 atoms, 3×3×3 k-mesh) on 16 vCPUs (AMD EPYC), summing to 2.0 min.", "r²SCAN+rVV10 relaxation in a fixed cell, 11 runs (27 atoms, 9 k-points, cell with vacuum): from 12 s (5 steps) to 28 s (11 steps) on 16 vCPUs (AMD EPYC), summing to 3.5 min.", "r²SCAN+rVV10 single point with band energies, 2 runs (27 atoms, 9 k-points, cell with vacuum): 20 s (bands at 20 k-points) and 33 s (bands at 41 k-points) on 16 vCPUs (AMD EPYC).", "HSE06 single point with band energies (27 atoms, 9 k-points, bands at 2 k-points, cell with vacuum): 25 s on 32 vCPUs (AMD EPYC).", "HSE06 single point with band energies (54 atoms, 15 k-points, bands at 1 k-point): 33 s on 16 vCPUs (AMD EPYC).", "Together these used 2.1 vCPU-hours."]}}